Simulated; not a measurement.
{"formula": "Li4Sr3Si2N6", "space_group": "C2/m", "property": "Seebeck coefficient against doping and temperature", "of": {"carriers": "holes"}, "method": {"name": "Boltzmann equation at a constant relaxation time, on HSE06's bands with spin–orbit coupling, as our own script fitted them to its levels and r²SCAN's", "program": "The DFT code and BoltzTraP2 26.3.1", "known_error": "In our only tests with gaps over 1 eV in r²SCAN, on three oxides and TiCoSb, whose gaps reach 2.2 eV, it fell short of all 14 measured coefficients, typically by a third."}, "notes": ["BoltzTraP2 interpolated the bands from 396 k-points that symmetry leaves distinct, and misses further points near the edges by about 1 meV.", "Each mass is that of one parabolic band with as many holes and the same conductivity or Seebeck coefficient.", "The values without an axis are for grains of all orientations side by side. In so low a symmetry the axes are the conductivity's principal ones, which are found anew at each doping and temperature.", "While one sign of carrier conducts, the coefficient depends on how the relaxation time changes with energy, and not on its length. The second set of values has scattering in proportion to the density of states, which in doped crystals missed measurements by more, nearly always falling short, and sometimes had the wrong sign.", "The highest power factor is sought among the dopings of 10¹⁷ to 10²¹ per cm³ that give the coefficient the carriers' own sign, and leave the Fermi level within 0.5 eV of the gap.", "Doping only moves the Fermi level in the static crystal's bands, which is crude at 10²¹ per cm³. Phonon drag and polarons are left out, and whether the crystal can be so doped or so heated isn't calculated.", "The remaining notes are on the crystal's structure and ground state.", "The gap in r²SCAN is typically 20 to 30% too narrow, by our tests."], "structure": {"cell": {"a": 6.116, "b": 9.649, "c": 6.193, "beta": 89.73}, "sites": [["Li", "8j", 0.1382, 0.324, 0.1206], ["Sr", "2a", 0, 0, 0], ["Sr", "4h", 0, 0.1919, 0.5], ["Si", "4i", 0.39, 0, 0.3277], ["N", "4i", 0.3185, 0, 0.6212], ["N", "8j", 0.1991, 0.3499, 0.7956]], "relaxed_in": "r²SCAN", "starting_structure": "a calculated one from the Materials Project"}, "values": {"net_doping_per_cm3": [1e+18, 1e+19, 1e+20, 1e+21], "seebeck_coefficient_microvolt_per_K": {"300 K": [579, 381, 188, 45], "600 K": [654, 456, 260, 88], "900 K": [700, 502, 305, 124]}, "seebeck_coefficient_with_scattering_by_density_of_states_microvolt_per_K": {"300 K": [545, 348, 161, 23], "600 K": [618, 420, 225, 44], "900 K": [657, 458, 261, 69]}, "seebeck_coefficient_by_axis_microvolt_per_K": {"best conducting": {"300 K": [577, 379, 186, 44], "600 K": [651, 453, 257, 83], "900 K": [695, 496, 299, 115]}, "second": {"300 K": [579, 381, 188, 44], "600 K": [652, 454, 258, 82], "900 K": [695, 497, 300, 114]}, "third": {"300 K": [592, 395, 207, 73], "600 K": [706, 508, 315, 165], "900 K": [791, 593, 397, 221]}}, "conductivity_over_relaxation_time_1e18_per_ohm_m_s": {"300 K": [0.033, 0.33, 3.2, 27], "600 K": [0.03, 0.3, 2.9, 25], "900 K": [0.026, 0.26, 2.6, 21]}, "conductivity_over_relaxation_time_by_axis_1e18_per_ohm_m_s": {"best conducting": {"300 K": [0.052, 0.51, 5.0, 41], "600 K": [0.046, 0.46, 4.5, 37], "900 K": [0.04, 0.4, 3.9, 32]}, "second": {"300 K": [0.043, 0.43, 4.2, 35], "600 K": [0.039, 0.39, 3.9, 32], "900 K": [0.034, 0.34, 3.3, 27]}, "third": {"300 K": [0.0032, 0.032, 0.32, 4.2], "600 K": [0.0037, 0.037, 0.37, 4.8], "900 K": [0.0045, 0.045, 0.46, 5.6]}}, "fermi_level_below_the_valence_band_top_eV": {"300 K": [-0.11, -0.05, 0.02, 0.18], "600 K": [-0.28, -0.16, -0.03, 0.17], "900 K": [-0.46, -0.28, -0.1, 0.14]}, "conductivity_mass_in_electron_masses": {"300 K": [0.86, 0.87, 0.88, 1.0], "600 K": [0.95, 0.95, 0.96, 1.1], "900 K": [1.1, 1.1, 1.1, 1.3]}, "seebeck_mass_in_electron_masses": {"300 K": [1.9, 1.9, 1.9, 1.5], "600 K": [1.7, 1.7, 1.7, 1.5], "900 K": [1.7, 1.7, 1.6, 1.6]}, "highest_power_factor_over_relaxation_time_1e10_W_per_m_K2_s": {"300 K": 12, "600 K": 25, "900 K": 36}, "doping_at_that_power_factor_per_cm3": {"300 K": 1e+20, "600 K": 3e+20, "900 K": 5e+20}, "seebeck_coefficient_at_that_power_factor_microvolt_per_K": {"300 K": 158, "600 K": 164, "900 K": 171}, "gap_of_these_bands_eV": 3.21}, "ground_state": {"method": "r²SCAN", "program": "dft", "energy_above_hull_meV_per_atom": 0, "magnetic_order": "none"}, "notes_on_the_results": {"notes": ["The bands are r²SCAN's, corrected by a fit to HSE06's own levels at 51 k-points. Near the edges the fit misses a point that is left out of it by about 2 meV, on average.", "The bands have a gap of 3.21 eV, against a gap of 2.55 eV in r²SCAN with spin–orbit coupling.", "Within 0.3 eV of their top, the valence bands have maxima at a point near k = (0.19, 1, −0.3) (2 valleys) and at the zone-boundary point k = (0, 1, 0) (one valley, 0.29 eV lower). Here k is in the reciprocal axes of the conventional cell. Valleys with a barrier of under 15 meV between them count as one."]}, "run_times": {"this_property": ["r²SCAN+SOC single point with band energies, 6 runs (15 atoms, 48 k-points): from 7 s (bands at 10 k-points) to 24 s (bands at 157 k-points) on 16 vCPUs (AMD EPYC), summing to 96 s.", "Gaussian-process model of a hybrid's correction to the bands, 3 runs: 2 s each on 4 vCPUs (AMD EPYC), summing to 6 s.", "HSE06+SOC single point with band energies, 2 runs (15 atoms, 3×3×3 k-mesh, light settings): 55 s (bands at 18 k-points) and 62 s (bands at 23 k-points) on 16 vCPUs (AMD EPYC).", "BoltzTraP2, band interpolation and Boltzmann transport (15 atoms, 8 bands, 396 irreducible k-points): 6 s on 4 vCPUs (AMD EPYC).", "BoltzTraP2, band interpolation and search for valleys (15 atoms, 8 bands, 396 irreducible k-points): 3 s on 4 vCPUs (AMD EPYC).", "Together these used 58 vCPU-minutes."]}}